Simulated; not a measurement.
{"formula": "CsTcF8", "space_group": "P4/nmm", "property": "spin–orbit splittings at the band edges", "method": {"name": "r²SCAN with spin–orbit coupling", "program": "dft", "known_error": "In our tests on 11 semiconductors with no atom heavier than tellurium, r²SCAN's split-off energies were typically 5% under the measured ones (in Carrier and Wei, arXiv:cond-mat/0403409), while its gaps are usually too narrow, and its spin splittings have had only one test against measurement (Sakano et al., arXiv:1205.3005)."}, "notes": ["The bands, and so the gap, were made self-consistent with spin–orbit coupling, with no atom moved.", "The crystal has an inversion, which with time reversal keeps every level twofold, so no band's spins are split.", "Coordinates of k are in the reciprocal axes of the conventional cell.", "The remaining notes are on the crystal's structure and ground state.", "The gap of a halide in r²SCAN is typically 25 to 35% too narrow, by our tests."], "structure": {"origin_choice": 2, "cell": {"a": 7.867, "c": 5.063}, "sites": [["Cs", "2a", 0.75, 0.25, 0], ["Tc", "2c", 0.25, 0.25, 0.3823], ["F", "8i", 0.25, 0.0466, 0.5807], ["F", "8j", 0.1067, 0.1067, 0.1767]], "relaxed_in": "r²SCAN", "starting_structure": "a guess, made by putting other elements into another crystal's structure, and relaxing or resizing it with learned potentials"}, "values": {"r²SCAN_gap_without_the_coupling_eV": 1.24, "r²SCAN_gap_with_the_coupling_eV": 1.24, "valence_top_at": "near k = (0, 0, 0.25)", "conduction_bottom_at": "Γ", "valence_spin_splitting_meV": 0, "valence_spin_splitting_coefficient_α_eV_Å": 0, "conduction_spin_splitting_meV": 0, "conduction_spin_splitting_coefficient_α_eV_Å": 0}, "ground_state": {"method": "r²SCAN", "program": "dft", "energy_above_hull_meV_per_atom": 0, "magnetic_order": "none"}, "notes_on_the_results": {"notes": ["Without the coupling, neither edge is a threefold level that lies clear of the other bands, so no split-off energy is given."]}, "run_times": {"this_property": ["r²SCAN+SOC single point with band energies (20 atoms, 45 k-points, with a search for the band edges over many further k-points): 11 s on 16 vCPUs (AMD EPYC)."]}}